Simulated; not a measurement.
{"formula": "CsCuZnTe2", "space_group": "Cmme", "property": "relaxed structure and formation energy", "method": {"name": "r²SCAN+rVV10", "program": "dft"}, "notes": ["A learned potential took the relaxation's first steps, and DFT finished it. No distortion of lower symmetry was looked for, except any that an order of spins or orbitals brings, so the crystal may be unstable against one.", "The values with spin–orbit coupling rest on a further run, with no atom moved. All the others leave it out.", "The hull is built from a list of measured and predicted phases of these elements, in the same method. Most of those were relaxed by a learned potential and then loosely by DFT, which in a few left the potential's cell as it was.", "In our tests the cohesive energies of 22 transition metals missed by 0.4 eV per atom on average, and a compound carries its elements' errors in proportion.", "The formation energy is relative to bcc Cs, fcc Cu, hcp Zn and trigonal Te.", "Our list of phases has no other structure of this formula, so none was compared.", "r²SCAN+rVV10 puts Cu's and Ag's filled d levels too high, so such a compound's gap is typically 0.6 to 1.1 eV too narrow, and can close.", "With spin–orbit coupling a gap in r²SCAN+rVV10 is usually too narrow, so it needn't be nearer the real one than the gap without."], "values": {"formation_energy_eV_per_atom": -0.613, "energy_above_hull_meV_per_atom": 78, "cohesive_energy_eV_per_atom": 2.93, "band_gap_eV": 1.74, "gap_is_direct": false, "least_direct_gap_eV": 1.96, "density_g_per_cm3": 5.31, "volume_Å3_per_atom": 32.31, "magnetic_order": "none", "formation_energy_with_spin_orbit_eV_per_atom": -0.605, "band_gap_with_spin_orbit_eV": 1.62, "least_direct_gap_with_spin_orbit_eV": 1.95, "dimensions_of_bonding": 3, "is_polar": false, "nearest_neighbours_Å": {"Cu–Te": 2.43, "Zn–Te": 2.68, "Cs–Te": 3.9}, "neighbours": {"Cs": "8 Te (2 at 3.90, 4 at 3.92 and 2 at 4.07 Å) and 2 Cu at 4.02 Å [CsTe₈ cube]", "Cu": "2 Te at 2.43 Å (180° apart)", "Zn": "4 Te at 2.68 Å and 2 Zn at 3.26 Å [ZnTe₄ tetrahedron, angles 105 to 113°]", "Te": "1 Cu at 2.43 Å, 2 Zn at 2.68 Å and 4 Cs (1 at 3.90, 2 at 3.92 and 1 at 4.07 Å)"}, "shortest_distances_of_other_pairs_Å": {"Cu–Cu": 3.26, "Cu–Zn": 3.72}, "lowest_mixture_of_other_formulas": [{"formula": "Cs2Zn3Te4", "space_group": "Ibam", "share_of_atoms": 0.6, "formation_energy_eV_per_atom": -0.86, "structure_is_by_analogy": true}, {"formula": "CsCu2Te2", "space_group": "I4/mmm", "share_of_atoms": 0.333, "formation_energy_eV_per_atom": -0.524, "structure_is_from": "OQMD"}, {"formula": "Cu", "share_of_atoms": 0.067}], "energy_above_that_mixture_meV_per_atom": 78}, "structure": {"cell": {"a": 6.516, "b": 14.808, "c": 6.698}, "sites": [["Cs", "4g", 0, 0.25, 0.2341], ["Cu", "4c", 0, 0, 0], ["Zn", "4b", 0.25, 0, 0.5], ["Te", "8m", 0, 0.1042, 0.7198]], "relaxed_in": "r²SCAN+rVV10", "before_relaxation": {"source": "a calculated one from the Alexandria database", "space_group": "Cmme", "cell": {"a": 6.756, "b": 14.95, "c": 6.867}, "sites": [["Cs", "4g", 0, 0.25, 0.2387], ["Cu", "4c", 0, 0, 0], ["Zn", "4b", 0.25, 0, 0.5], ["Te", "8m", 0, 0.1015, 0.7183]]}}, "notes_on_the_results": {"notes": ["Through its 4 Te, Zn shares edges with 2 Zn. That count leaves out Cs and Cu.", "No moments survive from a start with parallel spins.", "The band gap is indirect, from the zone-boundary point k = (0, 0, 0.5) to Γ. The least direct gap lies at Γ. Here k is in the reciprocal axes of the conventional cell."], "on_the_method": {"known_error": "On compounds with a large volume per atom in our tests, it missed measured formation enthalpies by 0.06 eV per atom and volumes by 1.7% on average. Its competing phases and elements may have used any of our builds. Put on one zero, their energies agreed within 0.13 meV per atom in nine of ten, but about one magnetic run in fifty ended in another state."}}, "run_times": {"relaxation_and_ground_state": ["The learned potential PET-MAD, first guess at the structure, which DFT may not use (10 atoms): 15 s on 4 vCPUs (AMD EPYC).", "r²SCAN+rVV10 single point, 3 runs (10 atoms): from 9 s (3×3×3 k-mesh) to 35 s (36 k-points, spin-polarised) on 4 vCPUs (Intel Xeon), summing to 72 s.", "r²SCAN+rVV10 relaxation (10 atoms, 36 k-points, 5 steps): 40 s on 4 vCPUs (Intel Xeon).", "r²SCAN+rVV10 single point with band energies (10 atoms, 36 k-points, bands at 63 k-points): 12 s on 16 vCPUs (Intel Xeon).", "r²SCAN+rVV10 single point with band energies (10 atoms, 36 k-points, bands at 28 k-points): 20 s on 4 vCPUs (Intel Xeon).", "r²SCAN+rVV10+SOC single point with band energies, 2 runs (10 atoms, 3×3×3 k-mesh): 6 s (bands at 11 k-points) and 15 s (with a search for the band edges over many further k-points) on 16 vCPUs.", "Together these used 19 vCPU-minutes."]}}